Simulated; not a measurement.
{"step": "H in the O vacancy → the vacancy + H on a nearby anion, in a cell of charge +1", "site": "a vacancy of O", "place": "2.6 Å into the monoclinic HfO₂ from interface 2, monoclinic HfO₂(001) over amorphous SiO₂", "stack": "monoclinic HfO₂(001) on amorphous SiO₂", "series": ["the step H in the O vacancy → the vacancy + H on a nearby anion, in a cell of charge +1, at the O vacancy of monoclinic HfO₂ in a stack of monoclinic HfO₂(001) on amorphous SiO₂, by its depth at interface 2, monoclinic HfO₂(001) over amorphous SiO₂"], "model": "The clean cell has 267 atoms and is 11.5 × 11.6 Å in the plane. It repeats 13 Å of monoclinic HfO₂ and 14 Å of amorphous SiO₂, with no vacuum. The periodic stack has 13 Å of monoclinic HfO₂(001), at its own lattice, and 14 Å of amorphous SiO₂, with two abrupt interfaces and no hydrogen. The glass was melted and quenched between the crystal's faces, with springs to keep the crystal whole, on the learned potential NEP89, and then annealed on the learned potential PET-MAD, while a restraint kept the layers from polarising along the normal. This one was chosen from 8 that r²SCAN relaxed, by their energies, gaps, built-in fields and odd coordinations. r²SCAN aged it by keeping whichever of 377 local disturbances lowered it, and relaxed its atoms and its period. It is one model of many possible local structures.", "method": "Plane-wave PAW DFT in our DFT code, with waves that fade out about a cutoff of 510 eV and end at 561, the one k-point (¼, ¼, ¼) and 0.01 eV of Gaussian smearing. A model of springs sketched routes for this step, with its possible partners and the sides from which they meet. A learned potential followed those, and proposed 4 routes. The meta-GGA r²SCAN took a single point at each one's top, and relaxed the ends of each, with all atoms free in a fixed lattice. It ran a climbing-image nudged elastic band of five inner images on 1 of them. The screened hybrid HSE06 then relaxed that route's ends and band again. The values in the double range-separated hybrid HISS are single points on HSE06's structures. A charge's periodic images are removed by this study's own solution of Komsa and Pasquarello's model for layered dielectrics. A band edge is the bulk's in the same functional, lined up by the potential in its layer. Every functional's start, top and end were solved with a search for lower electronic states. This is one step at one site of one model, and another mechanism can be lower. The energies have no vibrations, tunnelling or temperature.", "known_errors": "Against 10 measured activation energies of H₂'s reaction with dangling bonds and of the H's loss, with zero-point terms, HSE06 was 0.35 eV off on average (16% of their size). That missed our marks, but beat predicting no change between like cases. The others' mean misses were: HISS 0.36 eV (17%), r²SCAN 0.39 eV (18%). At the Si and Ge of a channel, its barriers counted from H₂ in the gas were on average 0.33 eV too low (21%), and its energies to free an H atom 0.48 eV too high (18%). Some of the measured barriers count from H₂ dissolved in the oxide, which could move that first error by 0.1 eV (6%) either way. Those are all in Si, SiGe, SiC or SiO₂, and no other material's, passivant's or step's energy was checked. In 162 cases drawn at random, a wider search from another seed found a top over 0.1 eV lower in r²SCAN for 11, by up to 1.05 eV (65% of its barrier). In 124 cases, VASP's r²SCAN barrier on the same structures differed by 0.01 eV on average (0.9%).", "conventions": "The reaction energy is the end's less the start's. Each is this route's own local minimum, with the reactants or the products side by side, and their lowest form can lie well under it. Atoms keep their numbers in the clean stack, but for added ones and the site's own H, which follow those, and z runs across the layers. Each near atom is given in one periodic image, so a bond may cross the cell's edge. An IAO charge is an atom's charge in our DFT code's intrinsic atomic orbitals. This thin cell's gap is wider than the bulk's, so it can hold a carrier on atoms that it would leave in a thick layer.", "bonds_in_HSE06": {"broken": ["Hf13–H268"], "formed": ["O100–H268"]}, "barrier_eV": {"HSE06": 3.42, "HISS": 3.66, "r²SCAN": 3.47}, "reverse_barrier_eV": {"HSE06": 0.42, "HISS": 0.51, "r²SCAN": 0.35}, "reaction_energy_eV": {"HSE06": 3.0, "HISS": 3.15, "r²SCAN": 3.12}, "agreement_of_the_functionals": {"spread_of_the_barrier": "0.24 eV, or 7% of HSE06's barrier", "all_give_the_reaction_energy_one_sign": true}, "paths": {"HSE06": {"distance_along_it_angstrom": [0.0, 0.5, 0.97, 1.49, 2.04, 2.62, 3.08], "uncorrected_energy_eV": [0.0, 0.17, 0.8, 2.16, 3.42, 3.12, 3.0], "lengths_angstrom": {"Hf9–H268": [2.23, 2.09, 2.01, 1.99, 2.05, 2.28, 2.47], "Hf13–H268": [2.16, 2.07, 2.05, 2.2, 2.53, 2.74, 2.93], "Hf20–H268": [2.3, 2.12, 2.01, 1.97, 2.07, 2.36, 2.53], "O100–H268": [2.47, 2.27, 2.02, 1.63, 1.07, 0.98, 0.98]}}, "r²SCAN": {"distance_along_it_angstrom": [0.0, 0.5, 1.05, 1.55, 2.12, 2.6, 3.08], "uncorrected_energy_eV": [0.0, 0.16, 0.92, 2.24, 3.47, 3.25, 3.12], "lengths_angstrom": {"Hf9–H268": [2.23, 2.09, 2.0, 1.99, 2.08, 2.27, 2.48], "Hf13–H268": [2.15, 2.07, 2.04, 2.21, 2.56, 2.74, 2.94], "Hf20–H268": [2.29, 2.12, 1.99, 1.96, 2.09, 2.34, 2.51], "O100–H268": [2.48, 2.28, 2.0, 1.63, 1.07, 0.98, 0.98]}}}, "hydrogen's_vibrations_in_r²SCAN": {"moving_atoms_with_all_others_held": ["H268"], "harmonic_modes_per_cm": {"start": [926, 1005, 1214], "top": ["640i", 1554, 1985], "end": [689, 999, 3385]}, "zero_point_energy_to_add_eV": {"barrier": {"H": 0.024, "D": 0.017}, "reverse_barrier": {"H": -0.095, "D": -0.067}, "reaction_energy": {"H": 0.119, "D": 0.084}}}, "rates": {"about": "Estimates as (kT/h) exp(−barrier/kT), with any zero-point term above, and with no entropy or tunnelling. They are for atoms that already lie as at that end, so the supply of a reactant isn't in them. A barrier under 0.15 eV has none, nor has a path with no top between its ends, or an end that is held or that lies over a dip. The isotope ratio is from the harmonic partition functions of the modes above. An error of 0.1 eV is a factor of 18 at 125 °C, and of 6 at 400 °C.", "forward at 125 °C": {"log10_per_second": {"HSE06": -30.7, "HISS": -33.7, "r²SCAN": -31.3}, "spread_in_decades": 3.0, "rate_over_that_with_D_for_every_moving_H": 0.9}, "forward at 400 °C": {"log10_per_second": {"HSE06": -12.6, "HISS": -14.4, "r²SCAN": -13.0}, "spread_in_decades": 1.8, "rate_over_that_with_D_for_every_moving_H": 1.1}, "reverse at 125 °C": {"log10_per_second": {"HSE06": 8.8, "HISS": 7.7, "r²SCAN": 9.7}, "spread_in_decades": 2.0, "rate_over_that_with_D_for_every_moving_H": 2.6}, "reverse at 400 °C": {"log10_per_second": {"HSE06": 10.7, "HISS": 10.0, "r²SCAN": 11.2}, "spread_in_decades": 1.2, "rate_over_that_with_D_for_every_moving_H": 2.0}}, "electrons_in_HSE06": {"gap of monoclinic HfO₂, eV": 5.68, "start": {"iao_charges": {"H268": -0.34, "Hf13": 1.46, "Hf9": 1.54, "Hf20": 1.52, "Hf4": 1.57, "O100": -0.76}, "localised orbitals over the valence edge of monoclinic HfO₂": [{"eV": 5.67, "spin": "both", "filling": 0.0, "largest_shares": {"Hf20": 0.06, "Hf13": 0.06, "Hf5": 0.05, "H268": 0.04}}]}, "top": {"iao_charges": {"H268": 0.2, "Hf13": 1.34, "Hf9": 1.38, "Hf20": 1.36, "Hf4": 1.53, "O100": -0.75}, "localised orbitals over the valence edge of monoclinic HfO₂": [{"eV": 2.76, "spin": "both", "filling": 1.0, "largest_shares": {"H268": 0.25, "Hf13": 0.12, "Hf9": 0.1, "Hf20": 0.09}}, {"eV": 5.38, "spin": "both", "filling": 0.0, "largest_shares": {"Hf13": 0.14, "H268": 0.11, "Hf20": 0.11, "Hf4": 0.06}}]}, "end": {"iao_charges": {"H268": 0.38, "Hf13": 1.32, "Hf9": 1.35, "Hf20": 1.35, "Hf4": 1.46, "O100": -0.72}, "localised orbitals over the valence edge of monoclinic HfO₂": [{"eV": 3.06, "spin": "both", "filling": 1.0, "largest_shares": {"Hf9": 0.17, "Hf20": 0.15, "Hf13": 0.15, "Hf4": 0.1}}, {"eV": 5.63, "spin": "both", "filling": 0.0, "largest_shares": {"Hf20": 0.08, "Hf5": 0.05, "Hf13": 0.05, "Hf9": 0.05}}]}}, "ends_in_HSE06": {"start": [{"atom": "H268", "bonds_angstrom": {"Hf13": 2.156, "Hf9": 2.226, "Hf20": 2.298}, "bond_angles_degrees": [102.0, 103.2, 104.4]}, {"atom": "Hf13", "bonds_angstrom": {"O82": 2.017, "O99": 2.063, "O107": 2.105, "O76": 2.133, "O69": 2.139, "O125": 2.145, "H268": 2.156}}, {"atom": "Hf9", "bonds_angstrom": {"O128": 2.033, "O107": 2.055, "O100": 2.075, "O209": 2.108, "O243": 2.143, "H268": 2.226, "O217": 2.252}}, {"atom": "Hf20", "bonds_angstrom": {"O86": 2.038, "O100": 2.057, "O51": 2.075, "O101": 2.128, "O76": 2.139, "O65": 2.233, "H268": 2.298}}, {"atom": "Hf4", "bonds_angstrom": {"O203": 1.896, "O131": 1.93, "O126": 2.017, "O209": 2.118, "O137": 2.442, "O101": 2.619}}, {"atom": "O100", "bonds_angstrom": {"Hf20": 2.057, "Hf9": 2.075, "Hf15": 2.125}, "bond_angles_degrees": [101.6, 116.6, 140.2]}], "end": [{"atom": "H268", "bonds_angstrom": {"O100": 0.977}}, {"atom": "Hf13", "bonds_angstrom": {"O99": 2.059, "O82": 2.068, "O107": 2.113, "O76": 2.125, "O125": 2.156, "O69": 2.161}}, {"atom": "Hf9", "bonds_angstrom": {"O107": 2.068, "O209": 2.081, "O243": 2.113, "O128": 2.119, "O217": 2.196, "O100": 2.239}}, {"atom": "Hf20", "bonds_angstrom": {"O86": 2.065, "O101": 2.081, "O76": 2.118, "O51": 2.12, "O65": 2.137, "O100": 2.222}}, {"atom": "Hf4", "bonds_angstrom": {"O203": 1.933, "O131": 1.936, "O126": 2.041, "O209": 2.145, "O137": 2.454, "O101": 2.623}}, {"atom": "O100", "bonds_angstrom": {"H268": 0.977, "Hf15": 2.187, "Hf20": 2.222, "Hf9": 2.239}, "bond_angles_degrees": [86.4, 91.9, 96.7, 103.6, 108.7, 147.5]}]}, "near_atoms_in_HSE06_angstrom": {"start": {"H268": [1.01, -1.17, -0.8], "O100": [-1.02, 0.1, -0.17], "Hf9": [0.08, 0.55, -1.87], "Hf20": [-0.6, -1.69, 0.75], "O107": [1.52, 1.31, -0.61], "Hf13": [2.58, -0.24, 0.35], "O76": [1.31, -1.35, 1.66], "O51": [-0.96, -0.66, 2.52], "Hf15": [-1.97, 1.95, 0.24], "O84": [-0.25, 2.72, 0.98], "O128": [-1.0, 2.26, -1.66], "O69": [2.1, 1.11, 1.94], "O217": [-1.73, -0.3, -2.91], "O101": [-0.52, -3.26, -0.68], "O209": [0.56, -1.04, -3.16], "O86": [-2.56, -2.07, 1.16], "Hf19": [1.79, 2.99, 0.61], "O75": [-3.21, 0.93, 1.62], "O125": [3.5, 0.1, -1.56], "O115": [-3.63, 1.07, -1.02], "O243": [1.13, 1.69, -3.35], "O99": [3.53, -2.04, 0.03], "O65": [-0.25, -3.54, 1.96], "Hf4": [1.22, -2.98, -2.62], "Si180": [-0.93, -1.39, -3.82], "Hf21": [-2.94, -1.0, 2.94], "O131": [3.12, -2.62, -2.69]}, "top, those over 0.1 Å from the start": {"H268": [0.0, 0.0, 0.0], "Hf9": [0.11, 0.58, -1.97], "Hf20": [-0.55, -1.83, 0.82], "O107": [1.53, 1.4, -0.68], "O76": [1.35, -1.41, 1.73]}, "end, those over 0.1 Å from the start": {"H268": [-0.23, 0.69, 0.5], "O100": [-0.94, 0.24, 0.01], "Hf20": [-0.52, -1.81, 0.76], "Hf15": [-2.09, 2.09, 0.24], "O209": [0.59, -0.99, -3.28], "Hf4": [1.23, -2.89, -2.5]}}, "run_times": ["r²SCAN relaxation in our DFT code (267 atoms): 128 s on 16 vCPUs (AMD EPYC).", "r²SCAN single point with a search for lower states in our DFT code, 4 runs (267 atoms): 174 to 437 s each on 32 vCPUs (AMD EPYC, AMD EPYC 9755).", "sketches of the reaction's routes from a model of springs: 4 s on 2 vCPUs (AMD EPYC).", "searches for saddles and their ends with a learned potential, and not DFT (267 atoms): 34 s on one shared H100.", "r²SCAN single point in our DFT code, 4 runs (267 atoms): 99 to 183 s each on 16 vCPUs (AMD EPYC, Intel Xeon).", "r²SCAN relaxation of a reaction's end in our DFT code, 8 runs (267 atoms): 172 to 296 s each on 16 vCPUs (AMD EPYC, Intel Xeon, Intel Xeon 6975P-C).", "r²SCAN elastic band in our DFT code (267 atoms): 1,891 s on 32 vCPUs (Intel Xeon).", "HSE06 relaxation in our DFT code (267 atoms): 445 s on 32 vCPUs (AMD EPYC).", "HSE06 single point with a search for lower states in our DFT code (267 atoms): 61 s on one H200.", "HSE06 relaxation of a reaction's end in our DFT code, 2 runs (267 atoms): 427 to 625 s each on 32 vCPUs (Intel Xeon).", "HSE06 elastic band in our DFT code (267 atoms): 121 s on one H100.", "HSE06 single point with a search for lower states in our DFT code, 3 runs (267 atoms): 65 to 67 s each on one H100.", "HISS single point with a search for lower states in our DFT code, 3 runs (267 atoms): 80 to 90 s each on one H100.", "HISS single point with a search for lower states in our DFT code (267 atoms): 89 s on one H200.", "r²SCAN displacements of hydrogen in our DFT code, 3 runs (267 atoms): 287 to 1,230 s each on 16 vCPUs (AMD EPYC, AMD EPYC 9755, Intel Xeon)."]}